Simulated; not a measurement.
{"formula": "SrCaNF", "space_group": "R3m", "property": "refractive index and optical absorption", "method": {"name": "r²SCAN by independent particles, moved to HSE06's gap, without excitons, local fields, phonons or spin–orbit coupling", "program": "dft", "known_error": "In our tests on 54 crystals with direct gaps over 1.2 eV, it missed the refractive index measured below the gap by 3% on average, while Abbe numbers were about a quarter too high, and absorption near the edge was often only half the measured."}, "notes": ["The onsets share the error of HSE06's gap. In our tests on 150 semiconductors to which it gave 1 to 4 eV, HSE06 missed the measured gap by 0.3 eV on average, and was up to about 1 eV too narrow in ionic ones.", "The remaining notes are on the crystal's structure and ground state.", "The gap in r²SCAN is typically 20 to 30% too narrow, by our tests."], "structure": {"cell": {"a": 3.575, "c": 18.539}, "sites": [["Sr", "3a", 0, 0, 0], ["Ca", "3a", 0, 0, 0.1896], ["N", "3a", 0, 0, 0.5899], ["F", "3a", 0, 0, 0.7687]], "relaxed_in": "r²SCAN", "starting_structure": "a calculated one from the Alexandria database"}, "values": {"refractive_index_at_long_wavelengths": 2.07, "electronic_permittivity": 4.28, "refractive_index_at_589_nm": 2.19, "refractive_index_at_589_nm_by_polarisation": {"across c": 2.22, "along c": 2.13}, "birefringence_at_long_wavelengths": 0.058, "birefringence_at_589_nm": 0.093, "abbe_number": 9.5, "onset_of_direct_absorption_at_1_per_μm_eV": 2.8, "onset_above_band_gap_eV": 0.07, "onset_of_direct_absorption_at_10_per_μm_eV": 3.49, "direct_absorption_at_589_nm_per_μm": 0, "efficiency_of_an_ideal_solar_cell_0.5_μm_thick_by_direct_absorption_percent": 6.7}, "ground_state": {"method": "r²SCAN", "program": "dft", "energy_above_hull_meV_per_atom": 72, "magnetic_order": "none"}, "notes_on_the_results": {"notes": ["Every transition is moved up by 0.61 eV, which makes the least direct gap 2.79 eV, as in HSE06. The band gap in HSE06 is 2.73 eV, and without phonons nothing is absorbed between the two.", "The transition across r²SCAN's least direct gap, at Γ, is allowed: its Kane energy 2|p|²/m is 2.25 eV, as a mean over polarisations (3.4 across c and 0.00 along c). That is summed over the 2 transitions within about 0.03 eV of the lowest.", "Some polarisation reaches 1 per μm at 2.79 eV, and at 3.47 eV all of them do, a spread of 0.68 eV. By axis, it is first reached at 2.79 eV across c and 3.47 eV along c.", "Up to 10 eV, the mean ε₂, smoothed by 0.1 eV, has peaks of 6.9 at 4.5 eV, 3.5 at 6.3 eV, 3.0 at 7.5 eV and 4.7 at 8.8 eV.", "Sunlight (AM1.5G) offers 3.7 mA/cm² above the band gap of 2.73 eV, of which a film 500 nm thick on a mirror, with no reflection at its front, absorbs 3.0 by direct transitions. With only the radiative loss of a perfect absorber with that gap, a film's efficiency would be 6.7%."]}, "run_times": {"this_property": ["HSE06 single point with band energies (4 atoms, 196 k-points, bands at 4 k-points): 13 s on 16 vCPUs (AMD EPYC).", "r²SCAN single point with independent-particle optics (4 atoms, 256 k-points, 41 bands, k·p interpolation between the k-points): 14 s on 4 vCPUs (AMD EPYC).", "r²SCAN single point with independent-particle optics (4 atoms, 256 k-points, 1 k-point for the optics, 17 empty bands): 7 s on 4 vCPUs (AMD EPYC).", "Together these used 4.9 vCPU-minutes."]}}